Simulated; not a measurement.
{"formula": "Hf2V3Mo", "space_group": "R-3m", "property": "phonon-limited electrical resistivity", "method": {"name": "An attempt at harmonic phonons and their coupling to the electrons by linear response in r²SCAN, without spin–orbit coupling, and then at the Boltzmann equation, whose result our own script scales to the converged plasma energy", "program": "dft", "known_error": "In our tests it gave 0.35 to 1.6 times the measured resistivities of 37 compounds, and typically 0.85 times."}, "notes": ["Its metals are perfectly ordered here, and a real alloy of them may not be. The resistivity is the ordered model's. Scattering by disorder is left out, and can far outweigh the phonons', so the disordered alloy's may be many times higher.", "Spin fluctuations are left out, and if they are strong here they would add to the resistivity."], "caution": "Some of these results are doubtful; see the notes after them.", "values": {"resistivity_300K_microohm_cm": null}, "structure": {"cell": {"a": 5.308, "c": 12.231}, "sites": [["Hf", "6c", 0, 0, 0.3743], ["V", "9d", 0.5, 0, 0.5], ["Mo", "3a", 0, 0, 0]], "relaxed_in": "r²SCAN", "starting_structure": "a calculated one from the Alexandria database"}, "ground_state": {"method": "r²SCAN", "program": "dft", "energy_above_hull_meV_per_atom": 0, "magnetic_order": "ferrimagnetic", "kind_of_order_is_decided_in_this_method": false}, "notes_on_the_results": {"notes": ["No value is given. The ground state has moments, which a run in PBEsol didn't keep, and this calculation is of the crystal without them.", "The run's numbers follow all the same. They may be far off.", "The DFT code relaxed the crystal again in r²SCAN, where its volume is 0.2% smaller. Linear response gave its harmonic phonons and their coupling to the electrons, on a mesh that stands for a supercell 12 Å wide. The electrons' smearing of 0.4 eV, with which the phonons were calculated, can hide a weak charge-density wave. For the sums over the Fermi surface, the phonons and their coupling were interpolated onto a much denser mesh.", "By the Boltzmann equation, phonons give a perfect crystal 86.0 μΩ cm at 300 K, as the inverse of its mean conductivity. It is 99.9 in the plane of a and b, and 67.4 along c.", "Carriers, in r²SCAN: a plasma energy of 3.21 eV, 1.46 states per eV per atom at the Fermi level, and a root mean square speed of 0.21 × 10⁶ m/s. The plasma energy is a root mean square over directions. It is 3.03 in the plane of a and b, and 3.54 along c. The density of states is averaged over much less than 0.1 eV, and a mean over that range differs from it.", "Scattering: λ = 0.78, and λ_tr = 0.79 with each collision counted by how much it turns the current. Half of λ_tr comes from phonons under 16.5 meV. The lifetime, by Drude's formula, is 5.51 fs.", "In μΩ cm, the resistivity is 1207 λ_tr over the square of the plasma energy in eV, times 0.96 for how fully 300 K excites the phonons, and times 0.97 for the rest: the current favours the states that scatter least, and the bands change within kT of the Fermi level. With only the temperature and the phonons' excitation changed, as in Ziman's formula, it rises by 0.363% per K at 300 K, and falls to 13.5 μΩ cm at 77 K, where that formula errs high. Half of the resistivity at 77 K comes from phonons under 12.9 meV.", "The mean free path, weighted by the current, is 1.45 nm. That is so short that a real crystal's resistivity would begin to saturate, below this value. A square wire 8 nm wide along c, the best of three directions at right angles, would have 76.0 μΩ cm, if its walls scatter every electron diffusely. Wires in other directions may differ: in our two tests on cubic metals, they gave up to 7% more in NiAl, and about twice as much in ReO₃.", "By Drude's formula, the resistivity is scaled from the plasma energy on the Fermi surface's mesh to the converged one. The mean free path isn't scaled, and its change with the mesh isn't given. With an eighth of the points on the mesh for the Fermi surface, the resistivity comes out within 1%, and the wire's differs by under 1%. The full mesh's density of states is within 3% of the converged one. The phonons' own mesh wasn't refined. At q = (0, 0, 1.5) and q = (0.5, 0, 0.5) in the reciprocal axes of the cell that is given, where a distortion would double the primitive cell, the phonons are merely interpolated, so an instability there could be missed.", "The remaining notes are on the crystal's structure and ground state.", "The magnetic order is undecided, since the lowest states are too close to rank with confidence. DFT often gives a metal weak moments that the real one lacks, so this one's may not be real."]}, "run_times": {"this_property": ["r²SCAN single point, 2 runs (6 atoms): 5 s (108 k-points) and 13 s (1,024 k-points) on 4 vCPUs (Intel Xeon).", "r²SCAN relaxation (6 atoms, 432 k-points, 4 steps): 14 s on 4 vCPUs (Intel Xeon).", "r²SCAN DFPT electron–phonon coupling with its ground state, Boltzmann resistivity and Eliashberg equations (6 atoms, 432 k-points, 16-point q-mesh, 8,192-point fine k- and q-mesh): 15 min on 60 vCPUs (Intel Xeon).", "Together these used 16 vCPU-hours."]}}